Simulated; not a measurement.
{"material": "perovskite CaZrO₃, as a (001) film at −1% biaxial strain", "wanted": "its permittivity, soft modes and gap, as a capacitor's dielectric", "series": ["perovskite CaMO₃, as a (001) film at −1% biaxial strain: M changes", "perovskite AZrO₃, as a (001) film at −1% biaxial strain: A changes", "perovskite CaZrO₃, as a (001) film under biaxial strain: the strain changes"], "method": "Plane-wave PAW DFT in VASP 6.6.1 (a patched build, r10 and r13), at 0 K and without spin, in a neutral periodic cell, Ca₄Zr₄O₁₂. It has a cutoff of 600 eV, mostly the GW potentials, a correction for Pulay stress, and 16 k-points, moved a quarter of a step off Γ. The learned potential PET-MAD searched for distortions from 34 shaken starts, in 2 orientations, and PBEsol relaxed its lowest minimum. Each functional relaxed the atoms and the lattice itself, and went on downhill wherever a vibration at Γ was unstable, alone or with a strain, whose stiffness was taken from the learned potential. So only distortions with this cell's period were tried. The film is a bulk cell with no surfaces, which can stretch and shear out of its plane. Its strain is counted from the stress-free cell's lattice in the same functional, made cubic at its own volume, and is positive in tension. Force constants are by central differences: along all 57 directions in PBEsol, and along the soft and polar ones (11 in r²SCAN+rVV10 and 11 in the LDA) in the others, with PBEsol's between the rest. Optical permittivities and Born charges are by perturbation theory, which VASP doesn't have for meta-GGAs. So each permittivity that is labelled r²SCAN+rVV10 has that functional's structure and forces, but PBEsol's optical part and Born charges on that structure. For fields of 1 MV/cm, the atoms are relaxed at fixed strain under the field's forces on their zero-field Born charges, with the symmetry that the field leaves. Gaps are on a finer mesh through Γ. A hybrid's is for the r²SCAN+rVV10 structure, as PBEsol's gap there plus the hybrid's change from it on a coarse mesh. The dielectric-dependent hybrid is PBE0 with its share of exact exchange set to 1 over PBEsol's mean optical permittivity there. In PBEsol and the LDA the force constants and the relaxations in a field have a real-space grid twice as fine as the structure's, since the force on Zr is sensitive to it.", "definitions": "Permittivities are relative and at fixed strain, for one domain with classical ions at 0 K, and have no part from moving walls, hopping defects or carriers. a, b and c are the conventional axes of the ideal perovskite structure, as this cell deforms them. Where it shears them, values along a, b and c are along the three perpendicular directions that lie nearest to them. A mean is a third of the trace. A numerical range is for every force constant being 0.1 eV/Å² stiffer or softer, and a permittivity is given as over a value where a direction that carries a dipole is too flat to resolve. The permittivity between two fields is the change in electric displacement over the change in field, each applied to the relaxed cell. An axis's soft mode is the lowest transverse vibration that gives at least a tenth of the ions' permittivity along it, or else the one that gives most. Where several give about a tenth, a slight change in the forces can change which that is. Even with no strain, a film's plane can split equal vibrations, and so their share. A negative frequency is an imaginary one. A polar distortion is one that allows a polarisation which the ions on their ideal sites wouldn't, and may be only a dopant's off-centring. Shifts are from the nearest ideal sites, less the anions' mean shift. Their polarisation has no part from the electrons, and includes that of the atoms that move around a dopant or vacancy, which isn't ferroelectricity. Space groups hold within 0.012 Å, and coordinations are Hoppe's effective ones. A cell's framework is the bonds of the cations on Zr's sites, up to 1.3 times each one's mean length. The cell counts as its phase while it keeps most of the ideal framework's bonds, gains few others, and keeps roughly its shape, so it may be tilted, distorted, or rebuilt around a dopant.", "known_errors": ["Against measurements, where the first method is judged by marks that were set beforehand. In these checks alone, a cell with any polar distortion counts as having a 1/ε of 0, since none of the measured crystals is ferroelectric.", "1/ε of zirconates, hafnates, scandates and like perovskites at room temperature, in r²SCAN+rVV10, PBEsol and the LDA: 22 values are off by a mean 10%, 13% and 11%, or with signs −2.5%, −8% and −2.3% (mark 20%). That passes.", "1/ε between undoped oxides or their axes, in r²SCAN+rVV10, PBEsol and the LDA: 20 changes are off by 23%, 24% and 26% of their mean size (mark 50%); the sign is right in 20, 20 and 20 of 20 (mark 80%). That passes. Scored again afterwards, with each polar cell's own permittivity: 20 changes are off by 24%, 26% and 26% of their mean size; the sign is right in 20, 19 and 20 of 20.", "Anatase's soft mode under strain, with no measurement on strained rutile, in r²SCAN+rVV10, PBEsol and the LDA: 3 changes are off by 113%, 121% and 62% of their mean size (mark 50%); the sign is right in 3, 3 and 3 of 3 (mark 100%). That misses.", "The permittivity in a field has no check against measurements for such oxides.", "Undoped oxides' soft modes at room temperature, in r²SCAN+rVV10, PBEsol and the LDA: 11 values are off by a mean 17%, 27% and 15%, or with signs −14%, −27% and −9% (mark 15%). That misses.", "Lattice constants from rutile to RuO₂, IrO₂ and SnO₂, in r²SCAN+rVV10, PBEsol and the LDA: 6 changes are off by 10%, 17% and 16% of their mean size (mark 20%); the sign is right in 6, 6 and 6 of 6 (mark 100%). That passes.", "Undoped oxides' lattice constants at room temperature, in r²SCAN+rVV10, PBEsol and the LDA: 12 values are off by a mean 0.2%, 0.3% and 1.2%, or with signs −0.2%, −0.3% and −1.2% (mark 0.5%). That passes.", "Undoped oxides' optical permittivity, which for the first method is PBEsol's on its structure, in r²SCAN+rVV10, PBEsol and the LDA: 7 values are off by a mean 15%, 16% and 15%, or with signs 15%, 16% and 15% (mark 10%). That misses.", "Undoped oxides' gaps, mostly optical ones, in HSE06, the dielectric-dependent hybrid, r²SCAN+rVV10, PBEsol and the LDA: 18 values are off by a mean 8%, 6%, 29%, 42% and 40%, or with signs −2.6%, 3.0%, −29%, −42% and −40% (mark 10%); 11 changes are off by 38%, 20%, 38%, 48% and 43% of their mean size (mark 50%); the sign is right in 10, 11, 10, 9 and 10 of 11 (mark 80%). That passes.", "A ferroelectric cell's permittivity is that of one frozen domain. So a dopant or strain that makes it more polar can lower it here, and yet raise it at room temperature, by bringing the Curie point nearer. No such permittivity has a check against measurements.", "A finer k-mesh moved a soft mode's force constant by up to 0.1 eV/Å² in rutile, anatase and SrTiO₃, which is about 3% of a permittivity of 100, and 30% of one of 1,000. Equivalent axes can differ by as much. Four cases were repeated whole on finer meshes, which moved their gaps by under 1%.", "In the first 63 repeats in Quantum ESPRESSO, with other potentials, PBEsol's 1/ε differed by a median 3%. Soft crystals differed more: KTaO₃'s permittivity was about 330 here and 2,500 there, and BaO's 109 and 75.", "The learned potential slightly favours polar forms. Of the first 135 cells that were searched again from another seed, two ended lower, by 1 and 4 meV per formula unit. "], "static_permittivity_normal_to_the_film": {"r²SCAN+rVV10": 31.5, "PBEsol": 34.2, "LDA": 30.5}, "static_permittivity_along_a_b_c": {"r²SCAN+rVV10": [25.2, 43.7, 31.5], "PBEsol": [26.9, 49.2, 34.2], "LDA": [24.5, 46.0, 30.5]}, "mean_static_permittivity": {"r²SCAN+rVV10": 33.5, "PBEsol": 36.8, "LDA": 33.7}, "optical_permittivity_along_a_b_c": {"PBEsol on the r²SCAN+rVV10 structure": [4.71, 4.62, 4.72], "PBEsol": [4.71, 4.62, 4.72], "LDA": [4.72, 4.62, 4.73]}, "normal to the film": {"static_permittivity's_numerical_range": {"r²SCAN+rVV10": [30.9, 32.2], "PBEsol": [33.4, 35.0], "LDA": [29.9, 31.2]}, "permittivity_between_fields_of_±1_MV_per_cm": {"r²SCAN+rVV10": 31.4, "PBEsol": 34.3, "LDA": 30.4}, "polarisation_gained_in_each_field_uC_per_cm2": {"r²SCAN+rVV10": [2.69, 2.69], "PBEsol": [2.95, 2.95], "LDA": [2.61, 2.61]}, "energy_stored_in_each_field_J_per_cm3": {"r²SCAN+rVV10": [1.34, 1.34], "PBEsol": [1.47, 1.47], "LDA": [1.3, 1.3]}}, "soft_mode_along_a_b_c_per_cm": {"r²SCAN+rVV10": [199, 96, 126], "PBEsol": [192, 89, 120], "LDA": [197, 89, 123]}, "its_share_of_the_ions'_permittivity": {"r²SCAN+rVV10": [0.17, 0.43, 0.16], "PBEsol": [0.14, 0.51, 0.17], "LDA": [0.19, 0.44, 0.17]}, "the_cell's_lowest_and_highest_optical_vibration_per_cm": {"PBEsol": [89, 770]}, "gap_eV": {"r²SCAN+rVV10": 4.58, "PBEsol": 4.01, "LDA": 4.03, "HSE06": 5.69, "dielectric-dependent hybrid": 6.09}, "dielectric-dependent_hybrid's_share_of_exact_exchange": 0.213, "space_group": {"r²SCAN+rVV10": "P2_1/m", "PBEsol": "P2_1/m", "LDA": "P2_1/m"}, "a_b_c_A": {"r²SCAN+rVV10": [3.959, 3.959, 4.03], "PBEsol": [3.951, 3.951, 4.021], "LDA": [3.915, 3.915, 3.986]}, "angles_deg": {"r²SCAN+rVV10": [90.0, 92.0, 90.0], "PBEsol": [90.0, 92.0, 90.0], "LDA": [90.0, 92.1, 90.0]}, "volume_per_formula_unit_A3": {"r²SCAN+rVV10": 63.14, "PBEsol": 62.74, "LDA": 61.05}, "mean_polar_shift_of_Zr_along_a_b_c_A": {"r²SCAN+rVV10": [0.0, 0.0, 0.0], "PBEsol": [0.0, 0.0, 0.0], "LDA": [0.0, 0.0, 0.0]}, "mean_angle_at_the_anions_that_join_octahedra_deg": {"r²SCAN+rVV10": 144.5, "PBEsol": 144.4, "LDA": 143.6}, "as_a_film": {"normal_along_a_b_c": [0.02, 0.0, 1.0], "mean_stress_in_the_plane_GPa": {"r²SCAN+rVV10": -3.3, "PBEsol": -3.2, "LDA": -3.3}, "energy_over_the_stress-free_cell_meV_per_formula_unit": {"r²SCAN+rVV10": 13.1, "PBEsol": 12.3, "LDA": 12.6}}, "what_explains_them_in_r²SCAN+rVV10": {"by_element": {"Ca": {"mean_bond_A": 2.424, "shortest_bond_A": 2.3, "coordination": 6.3, "largest_shift_A": 0.32, "mean_PBEsol_born_charge_along_a_b_c_e": [2.44, 2.34, 2.46]}, "Zr": {"mean_bond_A": 2.091, "shortest_bond_A": 2.077, "coordination": 6.0, "largest_shift_A": 0.0, "mean_PBEsol_born_charge_along_a_b_c_e": [5.88, 5.75, 5.8]}, "O": {"largest_shift_A": 0.67, "mean_PBEsol_born_charge_along_a_b_c_e": [-2.77, -2.69, -2.75]}}, "framework's_bonds": {"ideal": 24, "lost": 0, "new": 0}, "valence_edge": {"over_the_mean_potential_at_the_oxygen_cores_eV": 121.44, "elements'_shares": {"O": 0.96}}, "conduction_edge": {"over_the_mean_potential_at_the_oxygen_cores_eV": 126.02, "elements'_shares": {"Zr": 0.86, "O": 0.08, "Ca": 0.06}}}, "changes": {"from": "perovskite CaZrO₃, as a (001) film at 0% biaxial strain", "1000 over the static permittivity normal to the film": {"r²SCAN+rVV10": -2.5, "PBEsol": -2.5, "LDA": -2.6, "methods_agree_on_the_sign": "yes"}, "1000 over the mean static permittivity": {"r²SCAN+rVV10": 2.3, "PBEsol": 2.4, "LDA": 2.2, "methods_agree_on_the_sign": "yes"}, "the permittivity between fields of ±1 MV/cm normal to the film": {"r²SCAN+rVV10": 2.1, "PBEsol": 2.7, "LDA": 2.2, "methods_agree_on_the_sign": "yes"}, "the gap, in eV": {"r²SCAN+rVV10": 0.0, "PBEsol": -0.01, "LDA": -0.01, "HSE06": 0.01, "dielectric-dependent hybrid": 0.0, "methods_agree_on_the_sign": "too close to tell"}}, "r²SCAN+rVV10_structure": {"cell_A": [[3.82, 0.0, 4.028], [-4.099, 0.0, 4.028], [0.0, -7.919, 0.0]], "fractional_positions": {"Ca": "0.0116 0.0530 0.5000; 0.9884 0.9470 0.0000; 0.4843 0.5534 0.5000; 0.5157 0.4466 0.0000", "Zr": "0.0000 0.5000 0.7500; 0.0000 0.5000 0.2500; 0.5000 0.0000 0.7500; 0.5000 0.0000 0.2500", "O": "0.8887 0.4589 0.5000; 0.1113 0.5411 0.0000; 0.3041 0.3011 0.6899; 0.6111 0.9544 0.5000; 0.3041 0.3011 0.3101; 0.3889 0.0456 0.0000; 0.1966 0.8007 0.6933; 0.1966 0.8007 0.3067; 0.8034 0.1993 0.8067; 0.6959 0.6989 0.8101; 0.8034 0.1993 0.1933; 0.6959 0.6989 0.1899"}}, "run_times": ["a search with the learned potential PET-MAD, 2 runs (20 atoms): 64 to 99 s each on 16 vCPUs (AMD EPYC).", "PBEsol relaxation in VASP, 4 runs (20 atoms): 86 to 152 s each on 16 vCPUs (AMD EPYC, Intel Xeon).", "PBEsol forces on displaced atoms in VASP, 8 runs (20 atoms): 474 to 1,174 s each on 16 vCPUs (AMD EPYC, Intel Xeon).", "r²SCAN+rVV10 relaxation in VASP, 2 runs (20 atoms): 653 to 686 s each on 16 vCPUs (AMD EPYC).", "PBEsol permittivity and Born charges by perturbation theory in VASP, 3 runs (20 atoms): 517 to 764 s each on 16 vCPUs (AMD EPYC).", "r²SCAN+rVV10 forces on displaced atoms in VASP, 5 runs (20 atoms): 530 to 871 s each on 16 vCPUs (AMD EPYC).", "r²SCAN+rVV10 relaxation under constant forces in VASP (20 atoms): 997 s on 16 vCPUs (AMD EPYC).", "r²SCAN+rVV10 levels on a fine mesh in VASP (20 atoms): 351 s on 16 vCPUs (AMD EPYC).", "PBEsol relaxation under constant forces in VASP (20 atoms): 186 s on 16 vCPUs (AMD EPYC).", "PBEsol levels on a fine mesh in VASP, 3 runs (20 atoms): 126 to 167 s each on 16 vCPUs (AMD EPYC).", "LDA relaxation in VASP, 2 runs (20 atoms): 154 s each on 16 vCPUs (AMD EPYC).", "LDA forces on displaced atoms in VASP, 3 runs (20 atoms): 442 to 813 s each on 16 vCPUs (AMD EPYC).", "LDA permittivity and Born charges by perturbation theory in VASP (20 atoms): 426 s on 16 vCPUs (AMD EPYC).", "LDA relaxation under constant forces in VASP (20 atoms): 196 s on 16 vCPUs (Intel Xeon).", "LDA levels on a fine mesh in VASP (20 atoms): 163 s on 16 vCPUs (AMD EPYC).", "HSE06 single point in VASP, 2 runs (20 atoms): 378 to 498 s each on 32 vCPUs (AMD EPYC).", "dielectric-dependent hybrid single point in VASP (20 atoms): 403 s on 32 vCPUs (AMD EPYC)."]}